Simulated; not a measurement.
{"material": "amorphous SiO₂/largely crystalline HfO₂ with an oxide layer of 50% Ba and 50% Dy", "family": "dipole layers between amorphous silica and largely crystalline hafnia", "design": {"dopant": "Dy", "codopant": "Ba", "share": 50}, "added_cations_1e14_per_cm2": {"Ba": 3.63, "Dy": 3.63}, "method": "Learned potentials made this structure. NEP89 quenched the two films, and PET-MAD relaxed them, and then, with every mass set to 25 u, melted the middle of the stack at 5000 K, held it at 3200 K for 4.5 ps, cooled it to 1400 K in 9 ps and then to 100 K, and relaxed it. r²SCAN in our DFT code at 500 eV (PAW, Γ point, dipole correction) then relaxed it for up to 12 steps, towards 0.12 eV/Å. Atoms tagged 0 stayed where the potentials put them, and those tagged 2 moved as one body. The undoped stacks' and crystalline oxides' values were calculated beforehand in our DFT code, with the same PAW files. A threshold shift is the vacuum step of a blank, which is the same stack with a layer of HfO₂, less this stack's. The learned potential is poor for open 4f shells, so it melted Y in place of Dy, and only the DFT relaxation tells the two apart. There Dy is trivalent, with its 4f electrons held in the core, so their levels are left out of the gap.", "check_against_measurements": "This method missed its check: for six elements, differences between mean shifts were 0.32 V off, where 0.25 was allowed and predicting no change gives 0.44. That supports a large change's direction, and not its size. The other quantities are unchecked. No measured shift was compared for Ba. Measured with Dy alone, in other stacks: about −0.25 V from a 1 nm cap, of which an unknown share reached the interface (Van Elshocht et al., Journal of Vacuum Science and Technology B 27, 209, 2009).", "limits": "There is no silicon channel, gate metal or fixed charge, and the layer was put at the interface by hand. The potentials have no explicit long-range electrostatics. PET-MAD's energies favour large dipoles more than r²SCAN's do, so it probably exaggerates differences between layers. The slab's free faces can set its gap. The melt's height is fixed by an assumed volume for each oxide, which the added thickness mostly repeats.", "note": "This is one small glass. Its step scatters from glass to glass by 0.6 to 1.2 V, depending on the layer, so only the mean of many is a prediction. A state's shares are as our DFT code divides it among the atoms, and another division would give other shares.", "caution": "Some of these results are doubtful; see the notes after them.", "zero_of_the_shifts": "The blank only adds HfO₂ to HfO₂, which should shift nothing, yet its vacuum step lies 0.26 ± 0.05 V from that of the stack with no layer, for an unknown cause. So the zero of these shifts is unsure by about that much, and those from the blank were mostly more negative than the measured ones.", "threshold_shift_of_all_cells_V": {"mean": -0.98, "standard_error": 0.08, "cells": 128, "mean_from_the_stack_with_no_layer": -0.715}, "r2SCAN": {"vacuum_step_hafnia_less_silica_eV": -0.321, "slab_gap_eV": 4.365, "highest_filled_state_shares": {"Si": 0.0, "O": 0.96, "Hf": 0.04, "Dy": 0.0, "Ba": 0.0}, "lowest_empty_state_shares": {"Si": 0.12, "O": 0.67, "Hf": 0.1, "Dy": 0.04, "Ba": 0.07}, "threshold_shift_V": -1.295, "largest_force_left_eV_per_angstrom": 0.118, "dopants": {"Ba": {"effective_coordination_number": 5.89, "oxygen_bond_angstrom": 2.709, "share_of_its_oxygens_on_Si": 0.24, "share_of_its_oxygens_on_Hf": 0.88}, "Dy": {"effective_coordination_number": 5.14, "oxygen_bond_angstrom": 2.241, "share_of_its_oxygens_on_Si": 0.21, "share_of_its_oxygens_on_Hf": 0.89}}, "Si_O_Si_bridges": 45, "oxygens_on_one_Si": 6, "O_O_bonds": 0}, "structure_from_the_learned_potentials": {"cell_angstrom": [10.5, 10.5, 29.0], "elements": "Si O Si O O O O O O Si O O O O Si Si O Si O Si O O O O Si O Si Si O O Si O O Si Si Si O O O Si O Si O O O Si Si Si Si O O O O O O O O O O O Si Si O O Si O O Si O O O O Hf O O O O O O O O O O O Hf Hf Hf O Hf O O O O O Hf Hf O O Hf O Hf O O O Hf O O O O Hf Hf O O Hf O O O O Hf Hf O O Hf Hf O O Hf O O Hf O O O Hf Hf O O O Hf O Hf O Hf O O Dy Dy Ba O Ba O O O Dy O O Ba O Ba O O Dy", "tags": "111010101100101011100001100001100000100110101101111001101110001000011100111121222112111212221112212122221211222122212111211211122111122112212222111111111111111111", "positions_angstrom": [[4.562, 9.786, 11.315], [10.429, 0.991, 10.271], [3.782, 9.065, 14.064], [9.895, 1.526, 6.038], [8.94, 2.38, 12.027], [2.95, 8.216, 5.315], [3.737, 9.929, 12.672], [3.954, 6.67, 8.74], [9.518, 10.385, 12.694], [10.045, 1.148, 11.89], [7.539, 0.433, 5.269], [5.524, 9.154, 5.24], [1.251, 7.256, 11.871], [8.316, 4.594, 7.681], [7.001, 8.643, 10.566], [4.426, 3.384, 8.563], [3.632, 2.302, 12.354], [7.238, 4.403, 8.833], [1.965, 2.519, 10.3], [0.412, 2.685, 6.58], [1.203, 8.597, 7.227], [1.874, 0.763, 8.205], [1.94, 2.366, 6.164], [7.334, 5.756, 9.698], [8.262, 6.006, 10.99], [10.326, 4.081, 6.015], [7.068, 9.426, 5.71], [8.041, 10.284, 8.31], [0.317, 2.795, 8.209], [6.077, 8.013, 9.395], [2.08, 2.71, 11.921], [9.375, 7.399, 7.261], [2.1, 6.208, 6.81], [9.219, 7.242, 5.643], [4.06, 9.236, 5.97], [2.875, 1.327, 7.015], [1.916, 4.136, 12.599], [3.12, 4.274, 8.235], [8.546, 5.795, 5.318], [7.682, 3.237, 11.532], [6.004, 9.16, 11.72], [1.636, 7.568, 6.037], [7.932, 7.558, 11.353], [5.764, 4.244, 8.21], [7.608, 3.223, 9.905], [4.882, 2.187, 11.336], [8.265, 1.59, 6.146], [4.539, 8.147, 8.919], [0.602, 6.817, 10.461], [4.604, 3.252, 10.165], [7.752, 9.914, 9.861], [0.289, 7.352, 5.11], [3.415, 0.221, 5.971], [9.831, 5.828, 10.755], [3.81, 8.936, 10.156], [9.588, 9.929, 7.974], [2.345, 5.88, 14.739], [4.909, 0.733, 10.677], [2.222, 8.948, 14.526], [7.849, 1.303, 7.725], [10.303, 8.498, 8.024], [2.657, 5.803, 8.284], [1.577, 5.985, 9.469], [7.112, 9.356, 7.342], [8.732, 4.411, 6.137], [4.313, 8.902, 7.521], [8.168, 8.371, 5.109], [0.989, 1.723, 9.251], [0.939, 1.736, 12.59], [0.037, 8.071, 9.571], [4.19, 2.051, 7.661], [7.878, 3.098, 5.644], [2.38, 9.768, 19.277], [4.121, 0.483, 20.21], [9.569, 1.543, 18.383], [4.664, 3.082, 19.757], [0.641, 4.309, 23.89], [1.774, 6.62, 17.739], [4.142, 4.309, 23.89], [0.642, 9.558, 23.891], [9.394, 1.9, 21.881], [3.806, 8.369, 19.44], [5.501, 1.691, 17.206], [7.642, 9.557, 23.89], [9.386, 10.259, 19.354], [1.082, 7.125, 13.891], [5.825, 8.376, 19.701], [4.144, 9.557, 23.89], [2.204, 5.801, 19.444], [5.893, 9.875, 22.071], [5.891, 1.902, 21.881], [9.394, 9.874, 22.07], [9.746, 3.649, 16.019], [7.763, 4.822, 12.045], [9.345, 1.812, 16.486], [2.392, 8.407, 23.461], [4.139, 7.117, 23.828], [4.506, 7.661, 13.985], [9.393, 3.158, 23.463], [10.304, 8.016, 15.28], [4.143, 5.742, 22.36], [7.645, 4.308, 23.891], [7.645, 7.116, 23.831], [4.144, 1.868, 23.837], [9.161, 7.045, 19.762], [2.392, 4.626, 22.072], [7.978, 8.638, 19.841], [7.75, 0.959, 15.644], [9.394, 4.622, 22.068], [5.893, 3.157, 23.464], [9.394, 8.406, 23.462], [5.573, 4.324, 15.043], [0.643, 7.116, 23.835], [4.144, 0.495, 22.365], [2.387, 7.153, 21.877], [4.09, 5.655, 20.273], [0.644, 1.867, 23.836], [0.4, 5.909, 20.293], [4.616, 3.323, 16.365], [0.276, 8.034, 17.292], [2.394, 1.905, 21.882], [7.174, 8.842, 15.484], [5.764, 4.844, 19.365], [2.393, 3.159, 23.465], [7.707, 5.659, 20.244], [6.021, 6.836, 18.59], [6.205, 10.311, 16.332], [5.894, 4.625, 22.072], [5.894, 7.15, 21.879], [5.932, 1.556, 19.357], [4.57, 4.772, 17.683], [0.178, 0.842, 15.463], [6.0, 9.856, 18.28], [7.644, 0.492, 22.363], [0.642, 5.744, 22.361], [0.779, 0.427, 20.196], [6.996, 3.273, 18.895], [7.643, 1.866, 23.833], [0.644, 0.495, 22.364], [1.98, 9.185, 17.358], [7.645, 5.742, 22.361], [9.396, 7.15, 21.879], [5.893, 8.407, 23.46], [2.394, 9.878, 22.073], [6.253, 2.645, 12.088], [2.283, 0.471, 16.02], [2.672, 2.334, 19.75], [4.052, 7.142, 16.641], [10.268, 5.672, 14.026], [8.214, 5.796, 15.55], [9.388, 6.609, 17.832], [2.836, 2.738, 15.642], [0.243, 8.538, 19.386], [9.049, 9.743, 14.741], [7.634, 0.698, 20.181], [4.41, 10.059, 15.294], [9.485, 3.624, 19.657], [9.44, 9.647, 17.406], [4.366, 5.292, 13.017], [2.609, 0.93, 18.118], [1.695, 4.015, 18.977], [1.074, 4.048, 14.694]]}, "structure_after_r2SCAN": {"cell_angstrom": [10.5, 10.5, 29.0], "elements": "Si O Si O O O O O O Si O O O O Si Si O Si O Si O O O O Si O Si Si O O Si O O Si Si Si O O O Si O Si O O O Si Si Si Si O O O O O O O O O O O Si Si O O Si O O Si O O O O Hf O O O O O O O O O O O Hf Hf Hf O Hf O O O O O Hf Hf O O Hf O Hf O O O Hf O O O O Hf Hf O O Hf O O O O Hf Hf O O Hf Hf O O Hf O O Hf O O O Hf Hf O O O Hf O Hf O Hf O O Dy Dy Ba O Ba O O O Dy O O Ba O Ba O O Dy", "tags": "111010101100101011100001100001100000100110101101111001101110001000011100111121222112111212221112212122221211222122212111211211122111122112212222111111111111111111", "positions_angstrom": [[4.449, 9.898, 11.222], [10.345, 0.993, 10.189], [3.192, 9.376, 13.829], [9.895, 1.526, 6.038], [8.919, 2.385, 12.012], [2.95, 8.216, 5.315], [3.435, 10.144, 12.418], [3.954, 6.67, 8.74], [9.298, 10.308, 12.46], [9.959, 1.09, 11.807], [7.539, 0.433, 5.269], [5.524, 9.154, 5.24], [1.192, 7.277, 11.772], [8.316, 4.594, 7.681], [6.935, 8.686, 10.596], [4.426, 3.384, 8.563], [3.526, 2.465, 12.36], [7.234, 4.414, 8.838], [1.943, 2.459, 10.293], [0.412, 2.685, 6.58], [1.203, 8.597, 7.227], [1.874, 0.763, 8.205], [1.94, 2.366, 6.164], [7.29, 5.77, 9.699], [8.198, 6.008, 11.015], [10.326, 4.081, 6.015], [7.068, 9.426, 5.71], [8.041, 10.284, 8.31], [0.317, 2.795, 8.209], [6.047, 8.019, 9.419], [1.934, 2.669, 11.92], [9.375, 7.399, 7.261], [2.1, 6.208, 6.81], [9.219, 7.242, 5.643], [4.06, 9.236, 5.97], [2.875, 1.327, 7.015], [1.481, 4.104, 12.433], [3.12, 4.274, 8.235], [8.546, 5.795, 5.318], [7.629, 3.215, 11.517], [5.887, 9.271, 11.69], [1.636, 7.568, 6.037], [7.813, 7.56, 11.401], [5.764, 4.244, 8.21], [7.589, 3.218, 9.889], [4.792, 2.278, 11.358], [8.265, 1.59, 6.146], [4.528, 8.15, 8.91], [0.534, 6.794, 10.395], [4.568, 3.343, 10.173], [7.716, 9.918, 9.854], [0.289, 7.352, 5.11], [3.415, 0.221, 5.971], [9.749, 5.838, 10.651], [3.762, 8.954, 10.099], [9.588, 9.929, 7.974], [1.636, 6.218, 14.542], [4.798, 0.85, 10.611], [1.602, 9.309, 14.158], [7.849, 1.303, 7.725], [10.303, 8.498, 8.024], [2.657, 5.803, 8.284], [1.565, 5.969, 9.457], [7.112, 9.356, 7.342], [8.732, 4.411, 6.137], [4.313, 8.902, 7.521], [8.168, 8.371, 5.109], [0.965, 1.706, 9.238], [0.89, 1.551, 12.525], [0.011, 8.083, 9.556], [4.19, 2.051, 7.661], [7.878, 3.098, 5.644], [1.463, 10.305, 18.895], [3.125, 0.962, 19.793], [8.526, 1.989, 17.951], [3.694, 3.545, 19.262], [-0.371, 4.784, 23.458], [0.86, 7.096, 17.379], [3.13, 4.784, 23.458], [-0.37, 10.033, 23.458], [8.382, 2.374, 21.448], [2.838, 8.858, 19.088], [4.764, 2.132, 16.766], [6.63, 10.032, 23.457], [8.406, 10.719, 18.946], [0.472, 7.503, 13.67], [4.859, 8.89, 19.392], [3.132, 10.032, 23.458], [1.202, 6.309, 19.106], [4.881, 10.35, 21.638], [4.879, 2.376, 21.449], [8.382, 10.349, 21.637], [8.978, 4.043, 15.563], [7.704, 4.792, 12.019], [8.534, 2.219, 16.042], [1.38, 8.882, 23.029], [3.127, 7.592, 23.396], [3.896, 7.959, 13.848], [8.381, 3.633, 23.031], [9.576, 8.368, 14.958], [3.131, 6.217, 21.928], [6.633, 4.783, 23.459], [6.633, 7.591, 23.398], [3.132, 2.342, 23.405], [8.148, 7.501, 19.332], [1.38, 5.101, 21.64], [7.002, 9.114, 19.445], [6.981, 1.354, 15.167], [8.381, 5.097, 21.636], [4.881, 3.632, 23.032], [8.381, 8.881, 23.029], [4.895, 4.633, 14.507], [-0.369, 7.591, 23.402], [3.132, 0.97, 21.932], [1.375, 7.628, 21.444], [3.097, 6.092, 19.828], [-0.369, 2.342, 23.404], [-0.63, 6.365, 19.875], [3.911, 3.735, 15.878], [-0.616, 8.478, 16.975], [1.382, 2.38, 21.45], [6.413, 9.211, 15.149], [4.824, 5.306, 18.969], [1.381, 3.634, 23.033], [6.729, 6.103, 19.826], [5.055, 7.346, 18.301], [5.491, 10.702, 15.994], [4.882, 5.1, 21.64], [4.882, 7.625, 21.446], [4.995, 2.029, 18.914], [3.909, 5.218, 17.151], [-0.592, 1.222, 15.095], [5.076, 10.321, 17.92], [6.632, 0.967, 21.931], [-0.37, 6.219, 21.928], [-0.21, 0.911, 19.755], [6.068, 3.732, 18.568], [6.631, 2.341, 23.4], [-0.368, 0.97, 21.932], [1.066, 9.665, 16.996], [6.633, 6.216, 21.929], [8.384, 7.625, 21.446], [4.881, 8.882, 23.028], [1.382, 10.353, 21.641], [6.224, 2.579, 12.066], [1.519, 0.88, 15.61], [1.707, 2.851, 19.316], [3.211, 7.619, 16.439], [9.646, 6.071, 13.572], [7.456, 6.187, 15.052], [8.438, 7.06, 17.41], [2.11, 3.11, 15.253], [-0.78, 8.993, 19.01], [8.317, 10.075, 14.458], [6.652, 1.155, 19.776], [3.696, 10.422, 15.039], [8.527, 4.072, 19.243], [8.514, 10.099, 16.967], [3.6, 5.761, 12.611], [1.692, 1.44, 17.696], [0.738, 4.54, 18.546], [0.396, 4.402, 14.378]]}, "notes_on_the_results": {"known_limit": "Where our DFT code holds a lanthanide's 4f shell in the core, it uses pslibrary's PAW files with an added f projector. That projector was set by agreement with VASP, so a repeat in VASP isn't wholly independent. "}, "run_times": ["melt and quench of 2 cells with the learned potential PET-MAD, 64 runs (162 atoms): 2,044 to 5,319 s each on 4 vCPUs (AMD EPYC, Intel Xeon).", "r²SCAN relaxation in our DFT code, 128 runs (162 atoms): 120 to 1,355 s each on 16 vCPUs (AMD EPYC, Intel Xeon).", "HSE06 single point in our DFT code, 4 runs (162 atoms): 487 to 841 s each on 16 vCPUs (AMD EPYC)."]}